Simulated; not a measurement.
{"formula": "Mg2Pd3Au", "space_group": "Cmmm", "property": "optical response and colour of a metal", "method": {"name": "r²SCAN", "program": "dft", "known_error": "In our tests on 21 metals, its reflectance near 633 nm missed the measured one by 4 percentage points in the median, but by 19 to 28 in copper, TiN and AuAl₂, and in an earlier test by 38 in VN."}, "notes": ["The spectrum is that of independent particles, without local fields or spin–orbit coupling. The free electrons' damping isn't calculated, but taken as 0.1 eV. The transitions between bands are smeared by 0.1 eV, and their lifetimes, which would smooth peaks and dips, are left out.", "A reflectance is a flat surface's at normal incidence, and the colour is that of its mirror reflection in daylight. They and ε are means over polarisations. The film is free-standing and has that mean ε, and the sunlight is AM1.5G. The sphere is far smaller than the wavelength, and a value for a range is a mean over photon energy.", "The lowest plasmon is taken as the first energy at which ε₁ rises through zero with an ε₂ under 2, or under 5 if that zero is sharp."], "values": {"unscreened_plasma_energy_of_free_electrons_eV": 6.01, "least_unscreened_plasma_energy_over_polarisations_eV": 5.33, "polarisation_of_plasmon_and_onset": "along c", "lowest_plasmon_eV": null, "interband_onset_eV": null, "reflectance_percent": {"450 nm": 54, "550 nm": 56, "633 nm": 62, "650 nm": 63}, "permittivity_at_633_nm": {"ε1": -7.4, "ε2": 15}, "interband_ε2": {"0.5 eV": 20, "0.75 eV": 21, "1 eV": 19, "1.25 eV": 27, "1.5 eV": 22, "2 eV": 14, "3 eV": 9.1, "5 eV": 5.0}, "plasmonic_quality_−ε1/ε2_at_633_nm": 0.51, "colour_CIELAB": {"L*": 80, "a*": 2, "b*": 3, "C*": 4}, "sunlight_absorbed_by_an_opaque_piece_percent": 35, "daylight_through_a_10_nm_film_percent": 31, "width_of_hyperbolic_range_eV": 0.0, "absorption_of_a_small_sphere_in_water_um2_per_um3": {"400 to 700 nm": 22, "700 to 1350 nm": 5.3}, "mean_interband_ε2_from_800_to_2500_nm": 22}, "structure": {"cell": {"a": 4.14, "b": 12.428, "c": 3.684}, "sites": [["Mg", "4i", 0, 0.3404, 0], ["Pd", "2c", 0.5, 0, 0.5], ["Pd", "4j", 0, 0.1713, 0.5], ["Au", "2a", 0, 0, 0]], "relaxed_in": "r²SCAN", "starting_structure": "a calculated one from the Alexandria database"}, "ground_state": {"method": "r²SCAN", "program": "dft", "energy_above_hull_meV_per_atom": 0, "magnetic_order": "none"}, "notes_on_the_results": {"notes": ["The free electrons' plasma energy is 6.01 eV (5.7 along a, 5.3 along b and 6.9 along c). The plasmon is given for light polarised along c, where the crystal conducts best. That polarisation's ε₁ first rises through zero at 7.77 eV, but with an ε₂ of 2.4 that is too damped to count as a plasmon. With such a loss a zero counts only if its width is under a fifth of its energy, and this one's width is 4.45 eV. That polarisation has no plasmon up to 24 eV.", "Up to 8 eV, the mean ε₂ of the transitions between bands has a local peak of 27 at 1.3 eV. For light polarised along c, the ε₂ of the transitions between bands is already over 1 at 0.3 eV, the lowest energy that is looked at, so no onset is given.", "At 633 nm, by axis, ε is −6.2 + 16i along a, −5.2 + 17i along b and −11 + 11i along c. Depending on the polarisation, it reflects 59% along a, 58% along b and 69% along c, a contrast of 11 points.", "The absorption of a small sphere of it in water has no strong, clear peak between 0.5 and 5 eV, but rises to 90 μm² per μm³ by 5 eV. The sphere's plasmon needs ε₁ near −3.5 and a small ε₂.", "From 6.77 eV to 7.77 eV, ε₁ is negative for one polarisation and positive for another, and that is the widest of several such stretches. But to count as hyperbolic it has to be larger in size than ε₂ in both, and no such range is 0.05 eV wide. Within that stretch it comes nearest at 7.00 eV, where ε is −0.23 + 3.1i along a, 0.22 + 3.1i along b and −0.23 + 2.8i along c."]}, "run_times": {"this_property": ["r²SCAN single point with independent-particle optics (6 atoms, 648 k-points, 45 empty bands, k·p interpolation between the k-points): 7.7 min on 4 vCPUs (AMD EPYC)."]}}